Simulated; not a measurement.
{"formula": "Zn2AlSb(OH)12", "space_group": "P-3", "property": "electric field gradients and quadrupole couplings", "method": {"name": "r²SCAN+rVV10", "program": "dft", "known_error": "In our tests on 74 crystals, 83 quadrupole couplings of various elements lay typically 10% from the measured ones, and within 25% four times in five, though small ones can be far off."}, "notes": ["The gradients are for atoms at rest. Vzz is the tensor's principal value of largest size. A coupling is the size of eQVzz/h, for the isotope's tabulated quadrupole moment Q (Stone, IAEA, INDC(NDS)-0833, 2021). A site's number counts its element's sites in the structure's order.", "Spin–orbit coupling is left out, which can move the gradients at and beside Sb. In our tests it moved some heavy elements' by next to nothing, and Bi's in Bi₂Se₃ by over half.", "Our tests had no ²H. Where water or a CH₃, NH₃ or NH₄ group turns, a measured coupling is an average, and can be far smaller.", "The remaining notes are on the crystal's structure and ground state.", "The gap in r²SCAN+rVV10 is typically 20 to 30% too narrow, by our tests."], "caution": "Some of these results are doubtful; see the notes after them.", "structure": {"cell": {"a": 5.361, "c": 9.74}, "sites": [["Zn", "2d", "1/3", "2/3", 0.0096], ["Al", "1a", 0, 0, 0], ["Sb", "1b", 0, 0, 0.5], ["O", "6g", 0.0045, 0.3071, 0.8983], ["O", "6g", 0.1315, 0.3398, 0.6198], ["H", "6g", 0.0325, 0.3118, 0.7992], ["H", "6g", 0.12, 0.6578, 0.6142]], "relaxed_in": "r²SCAN+rVV10", "starting_structure": "a calculated one from the Materials Project"}, "values": {"sites": {"Zn": {"Vzz_1e21_V_per_m2": 2.93, "asymmetry": 0.0, "isotope": "67Zn", "quadrupole_coupling_size_MHz": 8.64, "highest_NQR_line_MHz": 2.59}, "Al": {"Vzz_1e21_V_per_m2": 0.35, "asymmetry": 0.0, "isotope": "27Al", "quadrupole_coupling_size_MHz": 1.23, "highest_NQR_line_MHz": 0.368}, "Sb": {"Vzz_1e21_V_per_m2": -0.41, "asymmetry": 0.0, "Vzz_axis": "along c", "isotope": "121Sb", "quadrupole_coupling_size_MHz": 5.39, "highest_NQR_line_MHz": 1.62}, "O1": {"Vzz_1e21_V_per_m2": 9.63, "asymmetry": 0.21, "isotope": "17O", "quadrupole_coupling_size_MHz": 5.96, "highest_NQR_line_MHz": 1.77}, "O2": {"Vzz_1e21_V_per_m2": -10.7, "asymmetry": 0.84, "isotope": "17O", "quadrupole_coupling_size_MHz": 6.62, "highest_NQR_line_MHz": 1.8}, "H1": {"Vzz_1e21_V_per_m2": 3.64, "asymmetry": 0.02, "isotope": "2H", "quadrupole_coupling_size_MHz": 0.251, "highest_NQR_line_MHz": 0.19}, "H2": {"Vzz_1e21_V_per_m2": 3.31, "asymmetry": 0.11, "isotope": "2H", "quadrupole_coupling_size_MHz": 0.229, "highest_NQR_line_MHz": 0.178}}}, "ground_state": {"method": "r²SCAN+rVV10", "program": "dft", "energy_above_hull_meV_per_atom": 4, "magnetic_order": "none"}, "notes_on_the_results": {"notes": ["By Löwdin's projections, Sb's p orbital along the axis of Vzz holds 0.58 electrons, and the two across it 0.57 each on average. These counts move charge from anions to cations, so they compare only between sites with like neighbours, and to about 0.03 electron. In our tests an imbalance of under 0.2 electron followed the gradient poorly.", "Where the asymmetry is near 1, Vzz's sign and axis say little."]}, "run_times": {"this_property": ["r²SCAN+rVV10 single point with electric field gradients (28 atoms, 196 k-points): 11 s on 16 vCPUs (Intel Xeon).", "r²SCAN+rVV10 single point (28 atoms, 196 k-points): 9 s on 16 vCPUs (Intel Xeon).", "Together these used 5.3 vCPU-minutes."]}}